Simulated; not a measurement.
{"formula": "LuNiO3", "space_group": "P2_1/c", "property": "refractive index and optical absorption", "method": {"name": "r²SCAN+U by independent particles, moved to HSE06's gap, without excitons, local fields, phonons or spin–orbit coupling", "program": "dft", "known_error": "We have no test on magnets, and in our tests on 54 other crystals with direct gaps over 1.2 eV, it missed the refractive index measured below the gap by 3% on average."}, "notes": ["r²SCAN puts lutetium's filled 4f level too high, so it may form the valence top here or mix into it, where a real crystal's doesn't.", "HSE06 can hold up moments and open a false gap in a compound that is really a metal, as many with one d electron or a mixed valence are.", "The onsets share the error of HSE06's gap. In our tests on 44 magnetic insulators of 3d metals, HSE06 missed the measured gap, mostly an edge of absorption, by 0.7 eV on average, and was usually too wide.", "Coordinates of k are in the reciprocal axes of the conventional cell.", "The remaining notes are on the crystal's structure and ground state.", "The measured crystal that matches it was made under high pressure, and may be only metastable at normal pressure.", "In our tests on oxides of divalent Mn or Ni, the gap in r²SCAN with a U was mostly too narrow, by up to 1.8 eV.", "r²SCAN+U can choose the wrong magnetic order, or give one to a crystal that really has none."], "caution": "Some of these results are doubtful; see the notes after them.", "structure": {"cell": {"a": 5.107, "b": 5.483, "c": 8.932, "beta": 124.67}, "sites": [["Lu", "4e", 0.2272, 0.0776, 0.7494], ["Ni", "2a", 0, 0, 0], ["Ni", "2d", 0.5, 0, 0.5], ["O", "4e", 0.143, 0.187, 0.4458], ["O", "4e", 0.2604, 0.7028, 0.4422], ["O", "4e", 0.3696, 0.0373, 0.2567]], "relaxed_in": "r²SCAN+U (U = 2.4 eV on Ni)", "starting_structure": "a measured one from the Crystallography Open Database"}, "values": {"refractive_index_at_long_wavelengths": 3.21, "electronic_permittivity": 10.3, "refractive_index_at_589_nm": 2.56, "refractive_index_at_589_nm_by_polarisation": {"nearly perpendicular to the ab plane": 2.42, "along b": 2.58, "at 9° from a": 2.7}, "birefringence_at_long_wavelengths": 0.164, "birefringence_at_589_nm": 0.282, "abbe_number": null, "onset_of_direct_absorption_at_1_per_μm_eV": 1.41, "onset_above_band_gap_eV": 0.16, "onset_of_direct_absorption_at_10_per_μm_eV": 1.55, "direct_absorption_at_589_nm_per_μm": 49, "efficiency_of_an_ideal_solar_cell_0.5_μm_thick_by_direct_absorption_percent": 28.1}, "ground_state": {"method": "r²SCAN+U", "program": "dft", "energy_above_hull_meV_per_atom": 0, "magnetic_order": "ferromagnetic"}, "notes_on_the_results": {"notes": ["Every transition is moved up by 0.85 eV, which makes the least direct gap 1.41 eV, as in HSE06. The band gap in HSE06 is 1.25 eV, and without phonons nothing is absorbed between the two.", "The transition across r²SCAN+U's least direct gap, at the zone-boundary point k = (0, 0.5, 0.5), is weak: its Kane energy 2|p|²/m is 0.77 eV, as a mean over polarisations. Several states lie at each end, and the Kane energy is summed over those at one end. The first transition at that point whose mean Kane energy is 1 eV or more lies 0.57 eV higher.", "The polarisations' onsets lie close together: their spread, from where one reaches 1 per μm to where all do, is 0.05 eV.", "Up to 8 eV, the mean ε₂, smoothed, has peaks of 22 at 1.7 eV, 4.8 at 3.7 eV, 2.2 at 5.9 eV and 2.3 at 7.2 eV.", "Light of 589 nm lies above the direct gap, so the index there is the real part of a complex one, which we haven't tested and which can change fast with the wavelength. The mean index doesn't rise from 656 nm to 486, where it is 2.62 and 1.84, so it has no Abbe number.", "Sunlight (AM1.5G) offers 37.5 mA/cm² above the band gap of 1.25 eV, of which a film 500 nm thick on a mirror, with no reflection at its front, absorbs 32.1. With only the radiative loss of a perfect absorber with that gap, a film's efficiency would be 28.1%. That is as uncertain as the absorption near the edge.", "The shift exceeds the gap that it corrects, so the strength of the absorption near the edge is uncertain. Where that absorption is strong, the index is uncertain too, even at long wavelengths. In a magnet one shift for all transitions is crude, and those within an ion's own shell, which colour many such crystals, are missing."]}, "run_times": {"this_property": ["HSE06 single point with band energies (20 atoms, 36 k-points, bands at 9 k-points, spin-polarised): 5.8 min on 16 vCPUs (AMD EPYC).", "r²SCAN+U single point with independent-particle optics, 2 runs (20 atoms, 192 k-points, spin-polarised): 88 s (1 k-point for the optics, 65 empty bands) and 53 min (90 empty bands) on 16 vCPUs.", "Together these used 16 vCPU-hours."]}}